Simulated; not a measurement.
{"formula": "Rb4KCd3F12", "space_group": "Im-3m", "property": "a calculation that gave no result", "of": {"calculation": "magnetocrystalline anisotropy", "settings": {"functional": "r2SCAN", "self-consistent": false}}, "method": {"name": "magnetocrystalline anisotropy, for the crystal as relaxed in r²SCAN", "program": "dft"}, "notes": ["The remaining notes are on the crystal's structure and ground state.", "Without a U, r²SCAN can turn an insulating oxide or halide with moments into a metal.", "r²SCAN can give a metal moments that are too large, or that the real one lacks, and can choose the wrong order."], "caution": "The crystal's structure or ground state is in some doubt; see the notes after the results.", "structure": {"cell": {"a": 8.975}, "sites": [["Rb", "8c", 0.25, 0.25, 0.25], ["K", "2a", 0, 0, 0], ["Cd", "6b", 0, 0.5, 0.5], ["F", "12d", 0.25, 0, 0.5], ["F", "12e", 0.2692, 0, 0]], "relaxed_in": "r²SCAN", "starting_structure": "a calculated one from the Alexandria database"}, "ground_state": {"method": "r²SCAN", "program": "dft", "energy_above_hull_meV_per_atom": 16, "magnetic_order": "ferromagnetic", "kind_of_order_is_decided_in_this_method": false}, "notes_on_the_results": {"notes": ["No orbital moments are given, since in r²SCAN the moments shrink to 0.08 μB or less, from 0.08 in the ground state. By its cubic symmetry the crystal has no anisotropy of second order.", "The remaining notes are on the crystal's structure and ground state.", "The ground state's Fermi level lies about 0.2 eV below a gap of about 4.8 eV, with 1 hole between them for every 20 atoms. A functional without exact exchange, or a high symmetry, can spread out a carrier that the real crystal traps."]}, "run_times": {"this_calculation": ["r²SCAN single point with force-theorem magnetic anisotropy (20 atoms, 5×5×5 k-mesh, spin-polarised): 45 s on 16 vCPUs (Intel Xeon)."]}}